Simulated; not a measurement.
{"formula": "K2Np3VO12", "space_group": "C2/m", "property": "effective masses", "method": {"name": "r²SCAN without spin–orbit coupling or phonons, as the bare bands' conductivity masses, averaged over each edge's carriers at 300 K", "program": "The DFT code and BoltzTraP2 26.3.1", "known_error": "We have no test on magnets or on f bands, whose masses depend strongly on the functional."}, "notes": ["A carrier's mass is the harmonic mean over directions.", "The distance to the next band is the least at one k-point, among the states within 0.1 eV of the edge.", "A density-of-states mass is that of one band with both spins which would hold as many carriers.", "The moments are held in their order, which a real crystal may have lost at 300 K. Another order, even of nearly the same energy, can halve or double a heavy mass.", "Values are capped at 50 mₑ. A heavier mass is only rough, and the interpolation's noise can make it far too light.", "In reality an actinide's 5f bands are much changed by spin–orbit coupling and by correlation, which are left out, so the figures for any edge that is made of them are only a rough guide.", "Coordinates of k are in the reciprocal axes of the conventional cell.", "The remaining notes are on the crystal's structure and ground state.", "A partly filled 5f shell has several states in r²SCAN, and a calculation can end in one that is up to 0.1 eV per atom above the lowest, with another gap and another ranking of the magnetic orders. An order of the 5f electrons can distort a crystal far more here than it really does: in our tests it strained a cubic one by 3.5%.", "The ground state's moments on neptunium are the spins alone, without the orbital moments that spin–orbit coupling brings. The real moments on neptunium, and their order, may be quite different, or they may vanish.", "r²SCAN puts the filled 5f levels of neptunium too high and the empty ones too low, so the real gap may be much wider than r²SCAN's, as it was by 1.5 to 2 eV in our tests of three dioxides.", "With spin–orbit coupling a gap in r²SCAN is usually too narrow, so it needn't be nearer the real one than the gap without.", "r²SCAN can choose the wrong magnetic order, or give one to a crystal that really has none."], "caution": "Some of these results are doubtful; see the notes after them.", "values": {"electron_mass_mₑ": 2.7, "electron_masses_by_direction_mₑ": {"at 9° from c": 1.6, "along b": 4.0, "at 9° from the normal to the bc plane": 4.3}, "electron_density_of_states_mass_mₑ": 1.7, "effective_density_of_conduction_states_at_300_K_per_cm3": 5.7e+19, "conduction_bottom_at": "zone-boundary point k = (1, 0, −0.5)", "distance_to_the_next_conduction_band_of_its_spin_eV": 0.03, "distance_to_the_conduction_bottom_of_the_other_spin_eV": 0.22, "hole_mass_mₑ": 2.1, "hole_masses_by_direction_mₑ": {"along b": 1.1, "along a": 1.9, "normal to the ab plane": "over 50"}, "hole_density_of_states_mass_mₑ": 2.6, "effective_density_of_valence_states_at_300_K_per_cm3": 1.1e+20, "valence_top_at": "zone-boundary point k = (0, 0, 0.5)", "distance_to_the_next_valence_band_of_its_spin_eV": 0.76, "distance_to_the_valence_top_of_the_other_spin_eV": 0.94}, "structure": {"cell": {"a": 12.525, "b": 7.788, "c": 7.425, "beta": 121.93}, "sites": [["K", "4i", 0.3555, 0, 0.1502], ["Np", "2a", 0, 0, 0], ["Np", "4f", 0.25, 0.25, 0.5], ["V", "2c", 0, 0, 0.5], ["O", "4i", 0.0579, 0, 0.7785], ["O", "4i", 0.3251, 0, 0.5628], ["O", "8j", 0.1229, 0.1856, 0.5557], ["O", "8j", 0.1305, 0.1838, 0.164]], "relaxed_in": "r²SCAN", "starting_structure": "a calculated one from the Alexandria database"}, "ground_state": {"method": "r²SCAN", "program": "dft", "energy_above_hull_meV_per_atom": 104, "magnetic_order": "ferrimagnetic"}, "notes_on_the_results": {"notes": ["Holes, whose edge lies at the zone-boundary point k = (0, 0, 0.5): 1.09 mₑ along b, 1.90 along a and 2400 normal to the ab plane, with a harmonic mean of 2.08. Their density-of-states mass, that of one band with both spins which would hold as many carriers as all their valleys do, is 2.60 mₑ. At the edge's own wavevector, the next band of its spin lies 0.86 eV lower. Among the states within 0.1 eV of the edge, that vertical distance falls to about 0.76 eV. The other spin's edge lies about 0.94 eV lower.", "HSE06 puts the conduction bottom at zone-boundary point k = (0, 0, 0.5), so the electrons' masses may differ from these.", "The gap of these bands, 0.63 eV, is well under HSE06's, 2.67, so their edges may be other states than the real ones, or have other shapes.", "The remaining notes are on the crystal's structure and ground state.", "The crystal's relaxation began in space group R-3m with 18 atoms in the primitive cell, and didn't keep that symmetry."]}, "run_times": {"this_property": ["r²SCAN single point with band energies, 6 runs (18 atoms, 196 k-points, spin-polarised): from 26 s (bands at 1 k-point) to 2.8 min (bands at 284 k-points) on 16 vCPUs, summing to 8.8 min.", "BoltzTraP2, band interpolation and Boltzmann transport (18 atoms, 10 bands, 488 irreducible k-points): 12 s on 4 vCPUs (AMD EPYC).", "Together these used 2.4 vCPU-hours."]}}